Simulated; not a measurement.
{"formula": "Ca2Ta2O7", "space_group": "Cmc2_1", "property": "band gap under pressure", "method": {"name": "r²SCAN, from cells of slightly less and more volume with the shape and atoms relaxed, at 0 K", "program": "dft", "known_error": "In our tests of r²SCAN on nine mostly stiff crystals without moments, the gap's dE/d ln V was on average 1.0 eV from the measured one and its dE/dP 7 meV per GPa, though a soft crystal's error per GPa can be many times that."}, "notes": ["The slopes leave out spin–orbit coupling, which can change them.", "The remaining notes are on the crystal's structure and ground state.", "In a wide-gap oxide of Ti, V, Nb, Ta, Mo or W, the gap in r²SCAN is typically 0 to 15% below the measured edge of absorption, by our tests."], "caution": "Some of these results are doubtful; see the notes after them.", "structure": {"cell": {"a": 3.902, "b": 26.639, "c": 5.546}, "sites": [["Ca", "4a", 0, 0.0557, 0], ["Ca", "4a", 0, 0.2164, 0.4353], ["Ta", "4a", 0, 0.34, 0.4627], ["Ta", "4a", 0, 0.4458, 0.9771], ["O", "4a", 0, 0.0443, 0.4724], ["O", "4a", 0, 0.148, 0.9757], ["O", "4a", 0, 0.2864, 0.6836], ["O", "4a", 0, 0.2981, 0.194], ["O", "4a", 0, 0.3906, 0.766], ["O", "4a", 0, 0.4104, 0.2812], ["O", "4a", 0, 0.488, 0.6679]], "relaxed_in": "r²SCAN", "starting_structure": "a guess, made by putting other elements into another crystal's structure, and relaxing or resizing it with learned potentials"}, "values": {"gap_slope_with_pressure_meV_per_GPa": null, "gap_slope_with_log_volume_eV": null, "least_direct_gap_slope_with_log_volume_eV": null, "hydrostatic_bulk_modulus_GPa": 101}, "ground_state": {"method": "r²SCAN", "program": "dft", "energy_above_hull_meV_per_atom": 20, "band_gap_eV": 3.58, "band_gap_with_spin_orbit_eV": 3.56, "magnetic_order": "none"}, "notes_on_the_results": {"notes": ["With 2% less and more volume (steps of 0.02 in ln V), and the shape and atoms relaxed, the pressure changes by +2.10 and −1.92 GPa, which is a bulk modulus of 101 GPa. Each 1% of volume changes a by 0.11%, b by 0.55% and c by 0.34%.", "The r²SCAN gap changes by +107 meV when squeezed and by −8 meV when stretched. Those make no single slope. The squeezed side alone gives a dE/d ln V of −5.35 eV and the stretched side −0.41, and neither counts as a result.", "The least direct gap changes by +47 meV when squeezed and by −34 meV when stretched. Those make no single slope. The squeezed side alone gives a dE/d ln V of −2.34 eV and the stretched side −1.71, and neither counts as a result.", "Its elastic constants didn't settle whether the structure is mechanically stable, and these results are for it with its symmetry kept.", "The remaining notes are on the crystal's structure and ground state.", "The crystal lies 20 meV per atom above another structure of this formula, one built by analogy with a form of Ca₂Nb₂O₇, in space group P2_1."]}, "run_times": {"this_property": ["r²SCAN relaxation in a fixed cell, 8 runs (22 atoms, 160 k-points): from 20 s (1 step) to 57 s (8 steps) on 16 vCPUs (AMD EPYC), summing to 5.7 min.", "r²SCAN single point with band energies, 3 runs (22 atoms, 40 k-points, bands at 33 k-points): 11 to 14 s each on 16 vCPUs (AMD EPYC), summing to 39 s.", "Together these used 1.7 vCPU-hours."]}}